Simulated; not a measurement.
{"formula": "Sc2FeAlC", "space_group": "P4/mmm", "property": "magnetic ground state among collinear orders", "method": {"name": "r²SCAN", "program": "dft", "known_error": "On metals of V to Ni other than oxides and halides in our tests, it told rightly whether a magnet has a net moment or is an antiferromagnet in 82 of 96, made strong magnets' net moments 14% too large on average, and gave moments to 13 of 22 that have no magnetic order. Its competing phases and elements may have used any of our builds. Put on one zero, their energies agreed within 0.13 meV per atom in nine of ten, but about one magnetic run in fifty ended in another state."}, "notes": ["The moments are spins alone, and a site's is that within a sphere whose radius is about 0.4 of its atom's shortest bond.", "r²SCAN puts the magnetic metals Cr, Fe and Co too low in energy beside many of their compounds, so one that has been made can seem unstable, most of all where that element is among its competing phases.", "Plain r²SCAN's moments in the antiferromagnetic metals that we tested were about right where the measured ones are large, but 1 to 2 μB too high where those are about 2 μB or less. Plain r²SCAN also gives moments, small or large, to many metals that have no magnetic order."], "caution": "Some of these results are doubtful; see the notes after them.", "values": {"magnetic_order": "antiferromagnetic", "kind_of_order_is_decided_in_this_method": true, "net_moment_μB_per_formula_unit": 0.0, "site_moments_μB": {"Fe": [1.94, -1.94]}, "list_of_orders": [{"order": "the ground state's order (spins opposed in all of the Fe–Fe pairs at 3.71 Å and none at 4.55 Å)", "energy_meV_per_magnetic_atom": -261}, {"order": "spins opposed in all of the Fe–Fe pairs at 3.71 Å and 1/4 at 4.55 Å", "energy_meV_per_magnetic_atom": -243}, {"order": "spins opposed in all of the Fe–Fe pairs at 3.71 Å and half at 4.55 Å", "energy_meV_per_magnetic_atom": -219}, {"order": "spins opposed in all of the Fe–Fe pairs at 3.71 Å and all at 4.55 Å", "energy_meV_per_magnetic_atom": -166}, {"order": "parallel spins (1.4 μB on Fe)", "energy_meV_per_magnetic_atom": 0}]}, "structure": {"cell": {"a": 4.56, "c": 3.735}, "sites": [["Sc", "2e", 0, 0.5, 0.5], ["Fe", "1a", 0, 0, 0], ["Al", "1c", 0.5, 0.5, 0], ["C", "1b", 0, 0, 0.5]], "relaxed_in": "r²SCAN", "starting_structure": "a calculated one from the Alexandria database"}, "ground_state": {"method": "r²SCAN", "program": "dft", "energy_above_hull_meV_per_atom": 92}, "notes_on_the_results": {"notes": ["By their coarse meshes of k-points, the list's energies can be several meV off.", "Spins are opposed in all of the Fe–Fe pairs at 3.74 Å and in none at 4.56 Å. The spins form alternating (001) layers, 3.7 Å apart.", "This is the lowest state found from 13 collinear starts. The list's distances and energies, per Fe, are from rougher runs with fewer k-points, on the structure relaxed from parallel spins. With the two compared states relaxed and with the full k-points, this state lies 273 meV per Fe below parallel spins. The list leaves out further states, from −115 up."]}}